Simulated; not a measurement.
{"formula": "LiYPtGe", "space_group": "F-43m", "property": "spin–orbit splittings at the band edges", "method": {"name": "r²SCAN with spin–orbit coupling", "program": "dft", "known_error": "In our tests on 11 semiconductors with no atom heavier than tellurium, r²SCAN's split-off energies were typically 5% under the measured ones (in Carrier and Wei, arXiv:cond-mat/0403409), while its gaps are usually too narrow, and its spin splittings have had only one test against measurement (Sakano et al., arXiv:1205.3005)."}, "notes": ["The bands, and so the gap, were made self-consistent with spin–orbit coupling, with no atom moved.", "Coordinates of k are in the reciprocal axes of the conventional cell.", "The remaining notes are on the crystal's structure and ground state.", "In an intermetallic compound, boride, carbide or silicide of a transition metal, the gap in r²SCAN can be too wide as well as too narrow."], "values": {"r²SCAN_gap_without_the_coupling_eV": 0.78, "r²SCAN_gap_with_the_coupling_eV": 0.76, "valence_top_at": "near k = (0.21, 0.21, 0)", "conduction_bottom_at": "Γ", "valence_spin_splitting_meV": 54, "conduction_spin_splitting_meV": 0, "conduction_spin_splitting_coefficient_α_eV_Å": "under 0.05"}, "structure": {"cell": {"a": 6.504}, "sites": [["Li", "4a", 0, 0, 0], ["Y", "4c", 0.25, 0.25, 0.25], ["Pt", "4b", 0.5, 0.5, 0.5], ["Ge", "4d", 0.75, 0.75, 0.75]], "relaxed_in": "r²SCAN", "starting_structure": "a calculated one from the Open Quantum Materials Database"}, "ground_state": {"method": "r²SCAN", "program": "dft", "energy_above_hull_meV_per_atom": 80, "magnetic_order": "none"}, "notes_on_the_results": {"notes": ["Without the coupling, neither edge is a threefold level that lies clear of the other bands, so no split-off energy is given.", "Spins at the valence edge: the band's two branches lie 54 meV apart. The edge is a valley away from the k-points at which time reversal makes them meet, so it has no linear coefficient.", "Spins at the conduction edge: the band's two branches lie within 1 meV of each other. Near Γ they have no splitting that is linear in k, or one with a coefficient under 0.05 eV Å."]}, "run_times": {"this_property": ["r²SCAN+SOC single point with band energies (4 atoms, 6×6×6 k-mesh, with a search for the band edges over many further k-points): 13 s on 4 vCPUs (Intel Xeon)."]}}